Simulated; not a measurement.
{"formula": "Na5AgO4", "space_group": "C2/m", "property": "relaxed structure and formation energy", "method": {"name": "r²SCAN", "program": "dft", "known_error": "On oxides and halides in our tests, it missed measured formation enthalpies by 0.07 eV per atom and volumes by 1% on average. Its competing phases and elements may have used any of our builds. Put on one zero, their energies agreed within 0.13 meV per atom in nine of ten, but about one magnetic run in fifty ended in another state."}, "notes": ["A learned potential took the relaxation's first steps, and DFT finished it. No distortion of lower symmetry was looked for, except any that an order of spins or orbitals brings, so the crystal may be unstable against one.", "The hull is built from a list of measured and predicted phases of these elements, in the same method. Most of those were relaxed by a learned potential and then loosely by DFT, which in a few left the potential's cell as it was.", "In our tests the cohesive energies of 22 transition metals missed by 0.4 eV per atom on average, and a compound carries its elements' errors in proportion.", "A label such as Na1 counts that element's sites, in the structure's order.", "The formation energy is relative to bcc Na, fcc Ag and O₂ molecules.", "Our list of phases has no other structure of this formula, so none was compared.", "In our tests on oxides and fluorides of Cu or Ag that is beyond divalent, the gap in r²SCAN was typically 45 to 65% narrower than HSE06's, which may itself be too wide."], "values": {"formation_energy_eV_per_atom": -1.192, "energy_above_hull_meV_per_atom": 0, "cohesive_energy_eV_per_atom": 3.15, "band_gap_eV": 1.61, "gap_is_direct": true, "least_direct_gap_eV": 1.61, "density_g_per_cm3": 3.26, "volume_Å3_per_atom": 14.6, "magnetic_order": "none", "dimensions_of_bonding": 3, "is_polar": false, "nearest_neighbours_Å": {"Ag–O": 2.04, "Na–O": 2.26}, "neighbours": {"Na1": "4 O at 2.26 Å [NaO₄ square, angles 79 to 101°]", "Na2": "4 O (2 at 2.28 and 2 at 2.37 Å) [NaO₄, with angles of 95, 100, 103 and 146°]", "Na3": "4 O (2 at 2.27 and 2 at 2.33 Å) [NaO₄, with angles of 80, 99, 101 and 154°]", "Ag": "4 O at 2.04 Å [AgO₄ square]", "O": "1 Ag at 2.04 Å and 5 Na at 2.26 to 2.37 Å"}, "shortest_distances_of_other_pairs_Å": {"Na–Na": 2.89, "Na–Ag": 3.17}, "lowest_mixture_of_other_formulas": [{"formula": "Na3AgO3", "space_group": "P4_2/mnm", "share_of_atoms": 0.7, "formation_energy_eV_per_atom": -1.114, "structure_is_by_analogy": true}, {"formula": "Na2O", "space_group": "Fm-3m", "share_of_atoms": 0.3, "formation_energy_eV_per_atom": -1.356, "structure_is_from": "the Materials Project"}], "energy_above_that_mixture_meV_per_atom": -5}, "structure": {"cell": {"a": 5.475, "b": 10.263, "c": 5.478, "beta": 108.43}, "sites": [["Na", "2a", 0, 0, 0], ["Na", "4g", 0, 0.295, 0], ["Na", "4h", 0, 0.1913, 0.5], ["Ag", "2d", 0, 0.5, 0.5], ["O", "8j", 0.2225, 0.3607, 0.7325]], "relaxed_in": "r²SCAN", "before_relaxation": {"source": "a calculated one, made by putting other elements into a structure from the Materials Project or the Crystallography Open Database and relaxing it with the learned potential PET-OMat", "space_group": "C2/m", "cell": {"a": 5.543, "b": 10.447, "c": 5.543, "beta": 108.56}, "sites": [["Na", "2a", 0, 0, 0], ["Na", "4g", 0, 0.297, 0], ["Na", "4h", 0, 0.1921, 0.5], ["Ag", "2d", 0, 0.5, 0.5], ["O", "8j", 0.2229, 0.3614, 0.7326]]}}, "notes_on_the_results": {"notes": ["Through its 4 O, Na1 shares edges with 2 Na and 2 Ag, and corners with 12 Na (Na–O–Na 94 to 169°). Through its 4 O, Na2 shares edges with 5 Na, and corners with 6 Na (Na–O–Na 87 to 149°) and 4 Ag. Through its 4 O, Na3 shares edges with 4 Na and 1 Ag, and corners with 8 Na (Na–O–Na 87 to 169°) and 2 Ag. Through its 4 O, Ag shares edges with 4 Na, and corners with 12 Na.", "No moments survive from a start with parallel spins.", "The band gap is direct, at the zone-boundary point k = (0, 1, 0.5). Here k is in the reciprocal axes of the conventional cell."]}, "run_times": {"relaxation_and_ground_state": ["r²SCAN single point, 2 runs (10 atoms): 14 s (288 k-points) and 16 s (80 k-points, spin-polarised) on 4 vCPUs (Intel Xeon).", "r²SCAN relaxation (10 atoms, 80 k-points, 5 steps): 13 s on 4 vCPUs (Intel Xeon 6975P-C).", "r²SCAN single point with band energies, 3 runs (10 atoms, 80 k-points): from 6 s (bands at 9 k-points) to 9 s (bands at 38 k-points) on 4 vCPUs, summing to 24 s.", "Together these used 4.5 vCPU-minutes."]}}